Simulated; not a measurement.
{"formula": "NaGaUCl6", "space_group": "P-31c", "property": "refractive index and optical absorption", "method": {"name": "r²SCAN+U by independent particles, moved to HSE06's gap, without excitons, local fields, phonons or spin–orbit coupling", "program": "dft", "known_error": "We have no test on magnets, and in our tests on 54 other crystals with direct gaps over 1.2 eV, it missed the refractive index measured below the gap by 3% on average."}, "notes": ["In a magnet one shift for all transitions is crude, and those within an ion's own shell, which colour many such crystals, are missing. With uranium, spin–orbit coupling could lower the edge by anything from almost nothing to about 1.2 eV, and no value from this spectrum is corrected for that. If p, d or f levels of uranium form a band edge, spin–orbit coupling mixes them, which can brighten a weak or forbidden transition, though not one that parity forbids. r²SCAN+U misplaces the f levels of uranium, so the transitions from or to them are unreliable.", "Spin–orbit coupling, which is left out, splits a partly filled f shell, and may change the gap and this spectrum markedly.", "The onsets share the error of HSE06's gap. We have no test on such magnets, and in our tests on four magnetic dioxides of actinides HSE06 missed the measured gap by 0.3 eV on average.", "The remaining notes are on the crystal's structure and ground state.", "The ground state's moments on uranium are the spins alone, without the orbital moments that spin–orbit coupling brings. The real moments on uranium, and their order, may be quite different, or they may vanish.", "In our tests on UO₂, CeO₂ and CeF₃, the gap in r²SCAN+U was about 1 to 3 eV too narrow (against the measured gaps in Chen and Kaltsoyannis, J. Phys. Chem. C 126, 11426, 2022; Lukens et al., Chemical Science, 2023; and Itoh et al., Journal of Luminescence, 2009).", "With spin–orbit coupling a gap in r²SCAN+U is usually too narrow, so it needn't be nearer the real one than the gap without.", "r²SCAN+U can choose the wrong magnetic order, or give one to a crystal that really has none."], "caution": "The crystal's structure or ground state is in some doubt; see the notes after the results.", "structure": {"cell": {"a": 7.027, "c": 12.74}, "sites": [["Na", "2c", "1/3", "2/3", 0.25], ["Ga", "2b", 0, 0, 0], ["U", "2d", "2/3", "1/3", 0.25], ["Cl", "12i", 0.0177, 0.3671, 0.6311]], "relaxed_in": "r²SCAN+U (U = 1 eV on uranium)", "starting_structure": "a calculated one from the Alexandria database"}, "values": {"refractive_index_at_long_wavelengths": 1.78, "electronic_permittivity": 3.17, "refractive_index_at_589_nm": 1.83, "refractive_index_at_589_nm_by_polarisation": {"across c": 1.83, "along c": 1.82}, "birefringence_at_long_wavelengths": 0.011, "birefringence_at_589_nm": 0.012, "abbe_number": 21, "onset_of_direct_absorption_at_1_per_μm_eV": 3.04, "onset_above_band_gap_eV": 0.11, "onset_of_direct_absorption_at_10_per_μm_eV": 3.84, "direct_absorption_at_589_nm_per_μm": 0, "efficiency_of_an_ideal_solar_cell_0.5_μm_thick_by_direct_absorption_percent": 2.5}, "ground_state": {"method": "r²SCAN+U", "program": "dft", "energy_above_hull_meV_per_atom": 121, "magnetic_order": "ferromagnetic", "kind_of_order_is_decided_in_this_method": false}, "notes_on_the_results": {"notes": ["Every transition is moved up by 1.29 eV, which makes the least direct gap 3.01 eV, as in HSE06. The band gap in HSE06 is 2.93 eV, and without phonons nothing is absorbed between the two.", "The transition across r²SCAN+U's least direct gap, at Γ, is weak: its Kane energy 2|p|²/m is 0.04 eV, as a mean over polarisations (0.06 across c and 0.00 along c). That is summed over the 4 transitions within about 0.03 eV of the lowest. The first transition at that point whose mean Kane energy is 1 eV or more lies 2.27 eV higher.", "The polarisations' onsets lie close together: their spread, from where one reaches 1 per μm to where all do, is 0.05 eV.", "Up to 10 eV, the mean ε₂, smoothed by 0.1 eV, has peaks of 0.65 at 3.9 eV, 0.79 at 5.0 eV, 3.3 at 6.3 eV and 4.7 at 7.9 eV.", "Sunlight (AM1.5G) offers 2.3 mA/cm² above the band gap of 2.93 eV, of which a film 500 nm thick on a mirror, with no reflection at its front, absorbs 1.1 by direct transitions. With only the radiative loss of a perfect absorber with that gap, a film's efficiency would be 2.5%.", "The remaining notes are on the crystal's structure and ground state.", "The magnetic order is undecided, since the lowest states are too close to rank with confidence. The spins lie 7.0 Å or more apart and hardly couple, so they would be paramagnetic at all but the lowest temperatures.", "The gap depends on the order: in r²SCAN+U and on the same k-points, another state, with opposed spins and no net moment, has a gap that is 0.11 eV wider."]}, "run_times": {"this_property": ["HSE06 single point with band energies (18 atoms, 18 k-points, bands at 2 k-points, spin-polarised): 3.9 min on 16 vCPUs (Intel Xeon).", "HSE06 single point with band energies (18 atoms, 18 k-points, bands at 2 k-points, spin-polarised): 2.4 min on 32 vCPUs (Intel Xeon).", "PBEsol+U single point, 2 runs (18 atoms, 2×2×2 k-mesh, spin-polarised): 23 to 25 s each on 4 vCPUs (Intel Xeon).", "PBEsol+U search for the lowest filling of the orbitals (18 atoms, 2×2×2 k-mesh, spin-polarised, light settings): 97 s on 4 vCPUs (Intel Xeon).", "r²SCAN+U single point with independent-particle optics, 2 runs (18 atoms, 75 k-points, spin-polarised): 55 s (1 k-point for the optics, 58 empty bands) and 5.9 min (120 empty bands, k·p interpolation between the k-points) on 16 vCPUs (Intel Xeon).", "Together these used 4.3 vCPU-hours."]}}